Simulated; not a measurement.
{"formula": "C14H26N4O10", "space_group": "P-1", "property": "refractive index and optical absorption", "method": {"name": "r²SCAN+rVV10 by independent particles, moved to HSE06's gap, without excitons, local fields, phonons or spin–orbit coupling", "program": "dft", "known_error": "In our tests on three crystals of molecules or rare-gas atoms the refractive index was 6 to 9% too high, partly because their relaxed cells are denser than the measured ones."}, "notes": ["Local fields, which are strong in a molecule or a molecular ion, would lower the index most along its bonds, and can halve the birefringence, though they hardly changed a carbonate's.", "The onsets rest on HSE06's gap, which is too narrow in such crystals, and leave out excitons, which lower a real edge and so take back much of that error, or reverse it. In our two tests, that gap lay 0.3 and 0.4 eV above the measured edge of absorption.", "Coordinates of k are in the reciprocal axes of the conventional cell.", "The remaining notes are on the crystal's structure and ground state.", "In a crystal of molecules, the gap in r²SCAN+rVV10 was typically 35 to 45% narrower than by G₀W₀ in our tests."], "values": {"refractive_index_at_long_wavelengths": 1.67, "electronic_permittivity": 2.78, "refractive_index_at_589_nm": 1.7, "refractive_index_at_589_nm_by_polarisation": {"at 31° from b": 1.58, "at 24° from a": 1.73, "nearly perpendicular to the ab plane": 1.77}, "birefringence_at_long_wavelengths": 0.167, "birefringence_at_589_nm": 0.19, "abbe_number": 30, "onset_of_direct_absorption_at_1_per_μm_eV": 4.41, "onset_above_band_gap_eV": 0.02, "onset_of_direct_absorption_at_10_per_μm_eV": 4.41, "direct_absorption_at_589_nm_per_μm": 0, "efficiency_of_an_ideal_solar_cell_0.5_μm_thick_by_direct_absorption_percent": 0.0}, "structure": {"cell": {"a": 6.405, "b": 8.132, "c": 9.772, "alpha": 112.59, "beta": 105.62, "gamma": 96.16}, "sites": [["C", "2i", 0.0664, 0.3767, 0.2944], ["C", "2i", 0.083, 0.0654, 0.664], ["C", "2i", 0.1038, 0.8872, 0.4083], ["C", "2i", 0.1173, 0.5981, 0.8252], ["C", "2i", 0.1642, 0.1472, 0.8411], ["C", "2i", 0.1883, 0.9502, 0.5713], ["C", "2i", 0.3824, 0.8872, 0.6449], ["H", "2i", -0.0006, 0.28, 0.3332], ["H", "2i", 0.0501, 0.5179, 0.8777], ["H", "2i", 0.1465, 0.5088, 0.3962], ["H", "2i", 0.1868, 0.7999, 0.3368], ["H", "2i", 0.1764, 0.2008, 0.1199], ["H", "2i", 0.1738, 0.8442, 0.0257], ["H", "2i", 0.2261, 0.5254, 0.7681], ["H", "2i", 0.3106, 0.8589, 0.9042], ["H", "2i", 0.3354, 0.4155, 0.2233], ["H", "2i", 0.3449, 0.2648, 0.307], ["H", "2i", 0.4025, 0.7591, 0.0197], ["H", "2i", 0.4631, 0.3341, 0.8018], ["H", "2i", 0.4837, 0.7162, 0.3592], ["O", "2i", 0.0528, 0.0801, 0.9037], ["O", "2i", 0.3273, 0.2851, 0.9152], ["O", "2i", 0.4319, 0.9258, 0.7893], ["O", "2i", 0.4338, 0.6325, 0.2473], ["O", "2i", 0.4827, 0.7945, 0.5587], ["N", "2i", 0.2418, 0.3086, 0.2317], ["N", "2i", 0.2583, 0.7766, 0.9534]], "relaxed_in": "r²SCAN+rVV10", "starting_structure": "a measured one from the Crystallography Open Database"}, "ground_state": {"method": "r²SCAN+rVV10", "program": "dft", "energy_above_hull_meV_per_atom": 107, "magnetic_order": "none"}, "notes_on_the_results": {"notes": ["Every transition is moved up by 0.97 eV, which makes the least direct gap 4.41 eV, as in HSE06. The band gap in HSE06 is 4.39 eV, and without phonons nothing is absorbed between the two.", "The transition across r²SCAN+rVV10's least direct gap, at a point near k = (−0.31, 0.16, 0.12), is weak: its Kane energy 2|p|²/m is 0.44 eV, as a mean over polarisations. The first transition at that point whose mean Kane energy is 1 eV or more lies 1.16 eV higher. But absorption is strong just above that gap, so the transition across the least direct gap doesn't describe the edge.", "Some polarisation reaches 1 per μm at 4.41 eV, and at 5.82 eV all of them do, a spread of 1.41 eV. The first polarisation lies at 50° from c and the last at 31° from b, 81° apart. In between, the strongest absorption falls back to 0.00 per μm, at 4.58 eV.", "Up to 11 eV, the mean ε₂, smoothed by 0.1 eV, has peaks of 3.1 at 5.6 eV, 1.2 at 6.4 eV and 1.9 at 8.0 eV."]}, "run_times": {"this_property": ["HSE06 single point with band energies (54 atoms, 12 k-points, bands at 5 k-points): 22 s on 16 vCPUs (AMD EPYC).", "r²SCAN+rVV10 single point with independent-particle optics (54 atoms, 45 k-points, 198 bands, k·p interpolation between the k-points): 33 s on 16 vCPUs (AMD EPYC).", "r²SCAN+rVV10 single point with independent-particle optics (54 atoms, 45 k-points, 1 k-point for the optics, 72 empty bands): 20 s on 16 vCPUs (AMD EPYC).", "Together these used 20 vCPU-minutes."]}}